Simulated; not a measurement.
{"series": "On GaN(0001), with three Cl for every four top Ga atoms, one Ga atom takes 2 of an anionic ligand in exchange for the surface's halide", "what_changes": "the ligand", "about": "These values are gathered from the members' own records, and the series may have further members that aren't given here. A pair of members is compared in the methods that have both. The methods disagree on it if two put it in opposite orders, each by more than any stated margin, and it's otherwise too close to tell if one is within that margin. Signs are counted likewise. A percentage is null where the mean size is within the margin. Agreement between methods doesn't show that they're right.", "quantities": [{"quantity": "the energy to take up the last ligand from its acid, in eV", "methods_and_checks": ["A model of a step in thermal atomic layer etching. Materials and reagents are varied systematically, so this pair needn't be a known or workable etch. Each value is the energy of its equation's right side less the left, so a large positive one is a very unfavourable step. What isn't in square brackets is a gas. Each gas is the one written molecule, though some would condense or form dimers, as those of Al and Ga do strongly. Plane-wave PAW DFT, with no zero-point terms. Learned potentials proposed the structures, r²SCAN+rVV10 converged them, and any other method is a single point on those. RPBE has no dispersion term, so can put a state that dispersion binds, as it does a large adsorbed molecule, far too high. This sort missed our check against the temperatures at which chlorosilanes and TiCl₄ begin to etch fluoride powders, which tests only an order. Over 17 cases, the energy of an atom's whole removal from one flat face in r²SCAN+rVV10 put 28 of 38 like pairs (74%) in the measured order, where the mark was 75% and chance gives 50%. Those cases rest on seven slabs, and no other ligand or sort of surface was tested. With two or more ligands on the atom, one search alone can miss a far lower form. "], "members": [{"member": "Br", "note": "[Ga with 1 Br] + HBr → [Ga with 2 Br] + HCl. With 2 Br, 1 of the surface's own Cl has gone to a new site, and that state's energy includes this, on which the methods can differ much. With 2 Br, a ligand is mainly bonded to a neighbouring Ga atom. Its own record lists a doubt.", "r²SCAN+rVV10": -0.05, "HSE06-D3(BJ)": -0.15, "rev-vdW-DF2": -0.03, "RPBE": 0.09, "ωB97M-V": -0.04}, {"member": "CF₃COO", "note": "No reliable value was found."}, {"member": "CH₃", "note": "[Ga with 1 CH₃] + CH₄ → [Ga with 2 CH₃] + HCl. With 1 CH₃, 2 of the surface's own Cl have gone to new sites, and that state's energy includes this, on which the methods can differ much. With 2 CH₃, the Ga atom has moved 3.5 Å from its site, and is already partly removed, with no bond left to the N of the crystal. By a learned potential, the surface with 2 CH₃ on its Ga atom and 2 Cl fewer is metastable by about 3.0 eV. Its own record lists a doubt.", "r²SCAN+rVV10": 4.22, "HSE06-D3(BJ)": 4.28, "rev-vdW-DF2": 3.93, "RPBE": 3.13, "ωB97M-V": 4.32}, {"member": "CH₃COO", "note": "No reliable value was found."}, {"member": "H", "note": "[Ga with 1 H] + H₂ → [Ga with 2 H] + HCl. With 1 H, 3 of the surface's own Cl have gone to new sites, and that state's energy includes this, on which the methods can differ much. With 2 H, the Ga atom has moved 5.0 Å from its site, and is already partly removed, with no bond left to the N of the crystal. By a learned potential, the surface with 2 H on its Ga atom and 2 Cl fewer is metastable by about 3.2 eV. Its own record lists a doubt.", "r²SCAN+rVV10": 4.04, "HSE06-D3(BJ)": 4.12, "rev-vdW-DF2": 3.81, "RPBE": 2.99, "ωB97M-V": 4.21}, {"member": "HCOO", "note": "[Ga with 1 HCOO] + HCOOH → [Ga with 2 HCOO] + HCl. With 1 HCOO, 1 of the surface's own Cl has gone to a new site, and that state's energy includes this, on which the methods can differ much. With 2 HCOO, a ligand is mainly bonded to a neighbouring Ga atom. By a learned potential, the surface with 2 HCOO on its Ga atom and 2 Cl fewer is metastable by about 2.2 eV. Its own record lists a doubt.", "r²SCAN+rVV10": 1.63, "HSE06-D3(BJ)": 1.76, "rev-vdW-DF2": 1.44, "RPBE": 1.42, "ωB97M-V": 1.67}, {"member": "I", "note": "No reliable value was found."}, {"member": "Me₂amd", "note": "[Ga with 1 Me₂amd] + H(Me₂amd) → [Ga with 2 Me₂amd] + HCl. With 1 Me₂amd, 2 of the surface's own Cl have gone to new sites, and that state's energy includes this, on which the methods can differ much. With 2 Me₂amd, the Ga atom has moved 5.5 Å from its site, and is already partly removed, with no bond left to the N of the crystal. Me₂amd is N,N'-dimethylacetamidinate. By a learned potential, the surface with 2 Me₂amd on its Ga atom and 2 Cl fewer is metastable by about 2.6 eV. Its own record lists a doubt.", "r²SCAN+rVV10": 2.88, "HSE06-D3(BJ)": 3.14, "rev-vdW-DF2": 2.72, "RPBE": 2.27, "ωB97M-V": 3.07}, {"member": "NH₂", "note": "[Ga with 1 NH₂] + NH₃ → [Ga with 2 NH₂] + HCl. With 1 NH₂, 1 of the surface's own Cl has gone to a new site, and that state's energy includes this, on which the methods can differ much. By a learned potential, the surface with 2 NH₂ on its Ga atom and 2 Cl fewer is metastable by about 0.4 eV. Its own record lists a doubt.", "r²SCAN+rVV10": 0.66, "HSE06-D3(BJ)": 0.73, "rev-vdW-DF2": 0.64, "RPBE": 0.62, "ωB97M-V": 0.68}, {"member": "NMe₂", "note": "[Ga with 1 NMe₂] + HNMe₂ → [Ga with 2 NMe₂] + HCl. With 1 NMe₂, 1 of the surface's own Cl has gone to a new site, and that state's energy includes this, on which the methods can differ much. With 2 NMe₂, the Ga atom has moved 4.2 Å from its site, and is already partly removed, with no bond left to the N of the crystal. NMe₂ is dimethylamide. By a learned potential, the surface with 2 NMe₂ on its Ga atom and 2 Cl fewer is metastable by about 2.3 eV. Its own record lists a doubt.", "r²SCAN+rVV10": 2.16, "HSE06-D3(BJ)": 2.29, "rev-vdW-DF2": 2.15, "RPBE": 2.27, "ωB97M-V": 2.17}, {"member": "OCH₃", "note": "[Ga with 1 OCH₃] + CH₃OH → [Ga with 2 OCH₃] + HCl. With 1 OCH₃, 3 of the surface's own Cl have gone to new sites, and that state's energy includes this, on which the methods can differ much. With 2 OCH₃, 2 of the surface's own Cl have gone to new sites, and that state's energy includes this, on which the methods can differ much. With 2 OCH₃, a ligand is mainly bonded to a neighbouring Ga atom. Its own record lists a doubt.", "r²SCAN+rVV10": 0.19, "HSE06-D3(BJ)": 0.35, "rev-vdW-DF2": 0.17, "RPBE": 0.39, "ωB97M-V": 0.22}, {"member": "OH", "note": "[Ga with 1 OH] + H₂O → [Ga with 2 OH] + HCl. With 2 OH, 2 of the surface's own Cl have gone to new sites, and that state's energy includes this, on which the methods can differ much. With 2 OH, a ligand is mainly bonded to a neighbouring Ga atom. Its own record lists a doubt.", "r²SCAN+rVV10": 0.24, "HSE06-D3(BJ)": 0.4, "rev-vdW-DF2": 0.27, "RPBE": 0.17, "ωB97M-V": 0.28}, {"member": "OiPr", "note": "[Ga with 1 OiPr] + iPrOH → [Ga with 2 OiPr] + HCl. With 1 OiPr, 3 of the surface's own Cl have gone to new sites, and that state's energy includes this, on which the methods can differ much. With 2 OiPr, 4 of the surface's own Cl have gone to new sites, and that state's energy includes this, on which the methods can differ much. OiPr is isopropoxide. By a learned potential, the surface with 2 OiPr on its Ga atom and 2 Cl fewer is metastable by about 0.3 eV. Its own record lists a doubt.", "r²SCAN+rVV10": 0.78, "HSE06-D3(BJ)": 0.9, "rev-vdW-DF2": 0.83, "RPBE": 1.69, "ωB97M-V": 0.7}, {"member": "SCH₃", "note": "[Ga with 1 SCH₃] + CH₃SH → [Ga with 2 SCH₃] + HCl. With 2 SCH₃, 4 of the surface's own Cl have gone to new sites, and that state's energy includes this, on which the methods can differ much. With 2 SCH₃, a ligand is mainly bonded to a neighbouring Ga atom. Its own record lists a doubt.", "r²SCAN+rVV10": 0.14, "HSE06-D3(BJ)": 0.02, "rev-vdW-DF2": 0.12, "RPBE": 0.42, "ωB97M-V": 0.17}, {"member": "acac", "note": "[Ga with 1 acac] + Hacac → [Ga with 2 acac] + HCl. With 1 acac, 2 of the surface's own Cl have gone to new sites, and that state's energy includes this, on which the methods can differ much. With 2 acac, 2 of the surface's own Cl have gone to new sites, and that state's energy includes this, on which the methods can differ much. With 2 acac, a ligand is mainly bonded to a neighbouring Ga atom. acac is acetylacetonate. By a learned potential, the surface with 2 acac on its Ga atom and 2 Cl fewer is metastable by about 2.1 eV. Its own record lists a doubt.", "r²SCAN+rVV10": 2.33, "HSE06-D3(BJ)": 2.37, "rev-vdW-DF2": 2.09}, {"member": "acnac", "note": "[Ga with 1 acnac] + Hacnac → [Ga with 2 acnac] + HCl. With 1 acnac, 5 of the surface's own Cl have gone to new sites, and that state's energy includes this, on which the methods can differ much. On the surface GaC₁₀H₁₆N₂O₂ is held as a cation, with a Bader charge of +0.8. With 2 acnac, the Ga atom has moved 5.1 Å from its site, and is already partly removed, with no bond left to the N of the crystal. acnac is 4-iminopent-2-en-2-olate. By a learned potential, the surface with 2 acnac on its Ga atom and 2 Cl fewer is metastable by about 2.5 eV. Its own record lists a doubt.", "r²SCAN+rVV10": 2.52, "HSE06-D3(BJ)": 2.69, "rev-vdW-DF2": 2.28, "RPBE": 1.64, "ωB97M-V": 2.6}, {"member": "dmae", "note": "[Ga with 1 dmae] + Hdmae → [Ga with 2 dmae] + HCl. With 2 dmae, a ligand is mainly bonded to a neighbouring Ga atom. dmae is 2-dimethylaminoethoxide. Its own record lists a doubt.", "r²SCAN+rVV10": 0.44, "HSE06-D3(BJ)": 0.55, "rev-vdW-DF2": 0.45, "RPBE": 1.11}, {"member": "hfac", "note": "No reliable value was found."}, {"member": "tfac", "note": "[Ga with 1 tfac] + Htfac → [Ga with 2 tfac] + HCl. With 1 tfac, 1 of the surface's own Cl has gone to a new site, and that state's energy includes this, on which the methods can differ much. With 2 tfac, 2 of the surface's own Cl have gone to new sites, and that state's energy includes this, on which the methods can differ much. With 2 tfac, a ligand is mainly bonded to a neighbouring Ga atom. tfac is trifluoroacetylacetonate. By a learned potential, the surface with 2 tfac on its Ga atom and 2 Cl fewer is metastable by about 1.6 eV. Its own record lists a doubt.", "r²SCAN+rVV10": 2.1, "HSE06-D3(BJ)": 2.16, "rev-vdW-DF2": 1.86, "RPBE": 2.32, "ωB97M-V": 1.93}]}]}